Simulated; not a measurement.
{"formula": "LaPdAg2", "space_group": "Cmcm", "property": "Bader charges", "method": {"name": "r²SCAN, with Bader's analysis of the density", "program": "our DFT code", "known_error": "In our tests on over 100 crystals, our DFT code's and VASP's mean charges of an element differed by 0.01 e in the median, and by about 0.3 e at most, in perchlorates, where our DFT code's match a calculation with all the electrons."}, "notes": ["A Bader charge is not an oxidation state: in a salt it's usually smaller, and in an alloy it also counts how the atoms share the space.", "Our own script averages the atoms' charges, and gives any maximum of the density on a bond between two like atoms of a non-metal or metalloid to those atoms.", "Electrons between the atoms, as in an electride, count as an atom's unless the density has a maximum there."], "structure": {"cell": {"a": 4.466, "b": 10.046, "c": 7.696}, "sites": [["La", "4c", 0, 0.0753, 0.25], ["Pd", "4c", 0, 0.7877, 0.25], ["Ag", "8f", 0, 0.3646, 0.0557]], "relaxed_in": "r²SCAN", "starting_structure": "a calculated one from the Open Quantum Materials Database"}, "values": {"mean_charges_e": {"La": 1.56, "Pd": -0.7, "Ag": -0.43}, "mean_basin_volumes_Å3": {"La": 22.1, "Pd": 20.7, "Ag": 21.8}}, "ground_state": {"method": "r²SCAN", "program": "our DFT code", "energy_above_hull_meV_per_atom": 8, "magnetic_order": "none"}, "run_times": {"this_property": ["Our DFT code, r²SCAN single point with Bader charges (8 atoms, 540 k-points): 34 s on 4 vCPUs (AMD EPYC)."]}}